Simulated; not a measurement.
{"series": "on hydroxylated monoclinic HfO₂(-111), with 2.3 terminal OH, 2.3 bridging OH and 2.3 H₂O per nm²: MMe₃ binds at O–H and loses Me as CH₄", "what_changes": "the central atom M", "about": "These values are gathered from the members' own records, and the series may have further members that aren't given here. A pair of members is compared in the methods that have both. The methods disagree on it if two put it in opposite orders, each by more than any stated margin, and it's otherwise too close to tell if one is within that margin. Signs are counted likewise. A percentage is null where the mean size is within the margin. Agreement between methods doesn't show that they're right.", "quantities": [{"quantity": "the barrier from the lowest earlier minimum on the surface to the saddle, in eV", "methods_and_checks": ["Plane-wave PAW DFT on slabs in the DFT code, with no zero-point terms. A learned potential proposed the structures, r²SCAN+rVV10 converged them, and any other method is a single point on those. This sort of step missed our check against measurements. Against 4 measured apparent activation energies, of silanes with silica's OH and of water with Al–CH₃, with zero-point terms added, r²SCAN+rVV10 was off by 0.27 eV on average (31% of their mean size), and too low in 2. On the same structures the error was 0.26 eV (30%) in HSE06-D3(BJ), 0.28 eV (33%) in rev-vdW-DF2, 0.48 eV (56%) in RPBE. Of 5 differences over 0.3 eV between those cases, r²SCAN+rVV10 had the right sign in 3, and was off by 0.45 eV (55%) on average. One reference was measured in supercritical CO₂, and one is our slope through two measured rates. No barrier of a metal precursor, or on a nitride, was checked. As a rough test of energies, one molecule's ligand exchanges in r²SCAN+rVV10 released this share of a whole cycle's measured heat, which includes the film's condensation: 72% for Al₂O₃. RPBE has no dispersion term, so can put a state that dispersion binds, as it does a large adsorbed molecule, far too high. The methods' agreement is therefore also counted without it."], "members": [{"member": "Al (monomer)", "note": "Its own record lists a doubt.", "r²SCAN+rVV10": 0.52, "HSE06-D3(BJ)": 0.52, "rev-vdW-DF2": 0.43, "RPBE": 0.23, "ωB97M-V": 0.65}, {"member": "Ga", "note": "Its own record lists a doubt.", "r²SCAN+rVV10": 0.72, "HSE06-D3(BJ)": 0.73, "rev-vdW-DF2": 0.62, "RPBE": 0.45, "ωB97M-V": 0.85}, {"member": "In", "note": "Its own record lists a doubt.", "r²SCAN+rVV10": 0.58, "HSE06-D3(BJ)": 0.68, "rev-vdW-DF2": 0.55, "RPBE": 0.51, "ωB97M-V": 0.74}], "agreement": {"margin": 0.03, "all methods but RPBE": {"on_each_member's_sign": {"agree": 3, "disagree": 0}, "on_each_pair's_order": {"agree": 3, "disagree": 0}}, "all methods": {"on_each_member's_sign": {"agree": 3, "disagree": 0}, "on_each_pair's_order": {"agree": 2, "disagree": 1}}, "HSE06-D3(BJ) against r²SCAN+rVV10": {"on_each_member's_sign": {"agree": 3, "disagree": 0}, "on_each_pair's_order": {"agree": 3, "disagree": 0}, "mean_difference": 0.0367, "mean_absolute_difference_as_percent_of_the_mean_size": 6.0, "mean_absolute_difference_in_changes_between_members_as_percent_of_their_mean_size": 50.0}, "rev-vdW-DF2 against r²SCAN+rVV10": {"on_each_member's_sign": {"agree": 3, "disagree": 0}, "on_each_pair's_order": {"agree": 3, "disagree": 0}, "mean_difference": -0.0733, "mean_absolute_difference_as_percent_of_the_mean_size": 12.1, "mean_absolute_difference_in_changes_between_members_as_percent_of_their_mean_size": 35.0}, "ωB97M-V against r²SCAN+rVV10": {"on_each_member's_sign": {"agree": 3, "disagree": 0}, "on_each_pair's_order": {"agree": 3, "disagree": 0}, "mean_difference": 0.14, "mean_absolute_difference_as_percent_of_the_mean_size": 23.1, "mean_absolute_difference_in_changes_between_members_as_percent_of_their_mean_size": 15.0}, "RPBE against r²SCAN+rVV10": {"on_each_member's_sign": {"agree": 3, "disagree": 0}, "on_each_pair's_order": {"agree": 2, "disagree": 1}, "mean_difference": -0.21, "mean_absolute_difference_as_percent_of_the_mean_size": 34.6, "mean_absolute_difference_in_changes_between_members_as_percent_of_their_mean_size": 110.0}}}, {"quantity": "the largest rise on the whole way from the reactants to the products, any desorption included, in eV", "methods_and_checks": ["Plane-wave PAW DFT on slabs in the DFT code, with no zero-point terms. A learned potential proposed the structures, r²SCAN+rVV10 converged them, and any other method is a single point on those. This sort of step missed our check against measurements. Against 4 measured apparent activation energies, of silanes with silica's OH and of water with Al–CH₃, with zero-point terms added, r²SCAN+rVV10 was off by 0.27 eV on average (31% of their mean size), and too low in 2. On the same structures the error was 0.26 eV (30%) in HSE06-D3(BJ), 0.28 eV (33%) in rev-vdW-DF2, 0.48 eV (56%) in RPBE. Of 5 differences over 0.3 eV between those cases, r²SCAN+rVV10 had the right sign in 3, and was off by 0.45 eV (55%) on average. One reference was measured in supercritical CO₂, and one is our slope through two measured rates. No barrier of a metal precursor, or on a nitride, was checked. As a rough test of energies, one molecule's ligand exchanges in r²SCAN+rVV10 released this share of a whole cycle's measured heat, which includes the film's condensation: 72% for Al₂O₃. RPBE has no dispersion term, so can put a state that dispersion binds, as it does a large adsorbed molecule, far too high. The methods' agreement is therefore also counted without it."], "members": [{"member": "Al (monomer)", "note": "Its own record lists a doubt.", "r²SCAN+rVV10": 0.52, "HSE06-D3(BJ)": 0.52, "rev-vdW-DF2": 0.43, "RPBE": 0.23, "ωB97M-V": 0.65}, {"member": "Ga", "note": "Its own record lists a doubt.", "r²SCAN+rVV10": 0.72, "HSE06-D3(BJ)": 0.73, "rev-vdW-DF2": 0.62, "RPBE": 0.76, "ωB97M-V": 0.85}, {"member": "In", "note": "Its own record lists a doubt.", "r²SCAN+rVV10": 0.58, "HSE06-D3(BJ)": 0.68, "rev-vdW-DF2": 0.55, "RPBE": 0.85, "ωB97M-V": 0.74}], "agreement": {"margin": 0.03, "all methods but RPBE": {"on_each_member's_sign": {"agree": 3, "disagree": 0}, "on_each_pair's_order": {"agree": 3, "disagree": 0}}, "all methods": {"on_each_member's_sign": {"agree": 3, "disagree": 0}, "on_each_pair's_order": {"agree": 2, "disagree": 1}}, "HSE06-D3(BJ) against r²SCAN+rVV10": {"on_each_member's_sign": {"agree": 3, "disagree": 0}, "on_each_pair's_order": {"agree": 3, "disagree": 0}, "mean_difference": 0.0367, "mean_absolute_difference_as_percent_of_the_mean_size": 6.0, "mean_absolute_difference_in_changes_between_members_as_percent_of_their_mean_size": 50.0}, "rev-vdW-DF2 against r²SCAN+rVV10": {"on_each_member's_sign": {"agree": 3, "disagree": 0}, "on_each_pair's_order": {"agree": 3, "disagree": 0}, "mean_difference": -0.0733, "mean_absolute_difference_as_percent_of_the_mean_size": 12.1, "mean_absolute_difference_in_changes_between_members_as_percent_of_their_mean_size": 35.0}, "ωB97M-V against r²SCAN+rVV10": {"on_each_member's_sign": {"agree": 3, "disagree": 0}, "on_each_pair's_order": {"agree": 3, "disagree": 0}, "mean_difference": 0.14, "mean_absolute_difference_as_percent_of_the_mean_size": 23.1, "mean_absolute_difference_in_changes_between_members_as_percent_of_their_mean_size": 15.0}, "RPBE against r²SCAN+rVV10": {"on_each_member's_sign": {"agree": 3, "disagree": 0}, "on_each_pair's_order": {"agree": 2, "disagree": 1}, "mean_difference": 0.00667, "mean_absolute_difference_as_percent_of_the_mean_size": 33.0, "mean_absolute_difference_in_changes_between_members_as_percent_of_their_mean_size": 280.0}}}, {"quantity": "the saddle's energy from the gas, in eV", "methods_and_checks": ["Plane-wave PAW DFT on slabs in the DFT code, with no zero-point terms. A learned potential proposed the structures, r²SCAN+rVV10 converged them, and any other method is a single point on those. This sort of step missed our check against measurements. Against 4 measured apparent activation energies, of silanes with silica's OH and of water with Al–CH₃, with zero-point terms added, r²SCAN+rVV10 was off by 0.27 eV on average (31% of their mean size), and too low in 2. On the same structures the error was 0.26 eV (30%) in HSE06-D3(BJ), 0.28 eV (33%) in rev-vdW-DF2, 0.48 eV (56%) in RPBE. Of 5 differences over 0.3 eV between those cases, r²SCAN+rVV10 had the right sign in 3, and was off by 0.45 eV (55%) on average. One reference was measured in supercritical CO₂, and one is our slope through two measured rates. No barrier of a metal precursor, or on a nitride, was checked. As a rough test of energies, one molecule's ligand exchanges in r²SCAN+rVV10 released this share of a whole cycle's measured heat, which includes the film's condensation: 72% for Al₂O₃. RPBE has no dispersion term, so can put a state that dispersion binds, as it does a large adsorbed molecule, far too high. The methods' agreement is therefore also counted without it."], "members": [{"member": "Al (monomer)", "note": "Its own record lists a doubt.", "r²SCAN+rVV10": -1.14, "HSE06-D3(BJ)": -1.16, "rev-vdW-DF2": -0.89, "RPBE": 0.0, "ωB97M-V": -0.98}, {"member": "Ga", "note": "Its own record lists a doubt.", "r²SCAN+rVV10": -0.38, "HSE06-D3(BJ)": -0.38, "rev-vdW-DF2": -0.16, "RPBE": 0.76, "ωB97M-V": -0.22}, {"member": "In", "note": "Its own record lists a doubt.", "r²SCAN+rVV10": -0.54, "HSE06-D3(BJ)": -0.46, "rev-vdW-DF2": -0.23, "RPBE": 0.85, "ωB97M-V": -0.36}], "agreement": {"margin": 0.03, "all methods but RPBE": {"on_each_member's_sign": {"agree": 3, "disagree": 0}, "on_each_pair's_order": {"agree": 3, "disagree": 0}}, "all methods": {"on_each_member's_sign": {"agree": 0, "disagree": 2, "too_close_to_tell": 1}, "on_each_pair's_order": {"agree": 2, "disagree": 1}}, "HSE06-D3(BJ) against r²SCAN+rVV10": {"on_each_member's_sign": {"agree": 3, "disagree": 0}, "on_each_pair's_order": {"agree": 3, "disagree": 0}, "mean_difference": 0.02, "mean_absolute_difference_as_percent_of_the_mean_size": 4.9, "mean_absolute_difference_in_changes_between_members_as_percent_of_their_mean_size": 13.2}, "rev-vdW-DF2 against r²SCAN+rVV10": {"on_each_member's_sign": {"agree": 3, "disagree": 0}, "on_each_pair's_order": {"agree": 3, "disagree": 0}, "mean_difference": 0.26, "mean_absolute_difference_as_percent_of_the_mean_size": 37.9, "mean_absolute_difference_in_changes_between_members_as_percent_of_their_mean_size": 11.8}, "ωB97M-V against r²SCAN+rVV10": {"on_each_member's_sign": {"agree": 3, "disagree": 0}, "on_each_pair's_order": {"agree": 3, "disagree": 0}, "mean_difference": 0.167, "mean_absolute_difference_as_percent_of_the_mean_size": 24.3, "mean_absolute_difference_in_changes_between_members_as_percent_of_their_mean_size": 2.6}, "RPBE against r²SCAN+rVV10": {"on_each_member's_sign": {"agree": 0, "disagree": 2, "too_close_to_tell": 1}, "on_each_pair's_order": {"agree": 2, "disagree": 1}, "mean_difference": 1.22, "mean_absolute_difference_as_percent_of_the_mean_size": 178.2, "mean_absolute_difference_in_changes_between_members_as_percent_of_their_mean_size": 32.9}}}, {"quantity": "the adsorption energy, in eV", "methods_and_checks": ["Plane-wave PAW DFT on slabs in the DFT code, with no zero-point terms. A learned potential proposed the structures, r²SCAN+rVV10 converged them, and any other method is a single point on those. This sort of step missed our check against measurements. Against 4 measured apparent activation energies, of silanes with silica's OH and of water with Al–CH₃, with zero-point terms added, r²SCAN+rVV10 was off by 0.27 eV on average (31% of their mean size), and too low in 2. On the same structures the error was 0.26 eV (30%) in HSE06-D3(BJ), 0.28 eV (33%) in rev-vdW-DF2, 0.48 eV (56%) in RPBE. Of 5 differences over 0.3 eV between those cases, r²SCAN+rVV10 had the right sign in 3, and was off by 0.45 eV (55%) on average. One reference was measured in supercritical CO₂, and one is our slope through two measured rates. No barrier of a metal precursor, or on a nitride, was checked. As a rough test of energies, one molecule's ligand exchanges in r²SCAN+rVV10 released this share of a whole cycle's measured heat, which includes the film's condensation: 72% for Al₂O₃. RPBE has no dispersion term, so can put a state that dispersion binds, as it does a large adsorbed molecule, far too high. The methods' agreement is therefore also counted without it."], "members": [{"member": "Al (monomer)", "note": "Its own record lists a doubt. In its adsorbed state a bond of the surface's own has already changed.", "r²SCAN+rVV10": -1.66, "HSE06-D3(BJ)": -1.69, "rev-vdW-DF2": -1.32, "RPBE": -0.23, "ωB97M-V": -1.63}, {"member": "Ga", "note": "Its own record lists a doubt. In its adsorbed state a bond of the surface's own has already changed.", "r²SCAN+rVV10": -1.1, "HSE06-D3(BJ)": -1.11, "rev-vdW-DF2": -0.78, "RPBE": 0.31, "ωB97M-V": -1.07}, {"member": "In", "note": "Its own record lists a doubt. In its adsorbed state a bond of the surface's own has already changed.", "r²SCAN+rVV10": -1.12, "HSE06-D3(BJ)": -1.14, "rev-vdW-DF2": -0.78, "RPBE": 0.33, "ωB97M-V": -1.09}], "agreement": {"margin": 0.03, "all methods but RPBE": {"on_each_member's_sign": {"agree": 3, "disagree": 0}, "on_each_pair's_order": {"agree": 2, "disagree": 0, "too_close_to_tell": 1}}, "all methods": {"on_each_member's_sign": {"agree": 1, "disagree": 2}, "on_each_pair's_order": {"agree": 2, "disagree": 0, "too_close_to_tell": 1}}, "HSE06-D3(BJ) against r²SCAN+rVV10": {"on_each_member's_sign": {"agree": 3, "disagree": 0}, "on_each_pair's_order": {"agree": 2, "disagree": 0, "too_close_to_tell": 1}, "mean_difference": -0.02, "mean_absolute_difference_as_percent_of_the_mean_size": 1.5, "mean_absolute_difference_in_changes_between_members_as_percent_of_their_mean_size": 3.6}, "rev-vdW-DF2 against r²SCAN+rVV10": {"on_each_member's_sign": {"agree": 3, "disagree": 0}, "on_each_pair's_order": {"agree": 2, "disagree": 0, "too_close_to_tell": 1}, "mean_difference": 0.333, "mean_absolute_difference_as_percent_of_the_mean_size": 25.8, "mean_absolute_difference_in_changes_between_members_as_percent_of_their_mean_size": 3.6}, "ωB97M-V against r²SCAN+rVV10": {"on_each_member's_sign": {"agree": 3, "disagree": 0}, "on_each_pair's_order": {"agree": 2, "disagree": 0, "too_close_to_tell": 1}, "mean_difference": 0.03, "mean_absolute_difference_as_percent_of_the_mean_size": 2.3, "mean_absolute_difference_in_changes_between_members_as_percent_of_their_mean_size": 0.0}, "RPBE against r²SCAN+rVV10": {"on_each_member's_sign": {"agree": 1, "disagree": 2}, "on_each_pair's_order": {"agree": 2, "disagree": 0, "too_close_to_tell": 1}, "mean_difference": 1.43, "mean_absolute_difference_as_percent_of_the_mean_size": 110.6, "mean_absolute_difference_in_changes_between_members_as_percent_of_their_mean_size": 7.1}}}, {"quantity": "the reaction energy, in eV", "methods_and_checks": ["Plane-wave PAW DFT on slabs in the DFT code, with no zero-point terms. A learned potential proposed the structures, r²SCAN+rVV10 converged them, and any other method is a single point on those. This sort of step missed our check against measurements. Against 4 measured apparent activation energies, of silanes with silica's OH and of water with Al–CH₃, with zero-point terms added, r²SCAN+rVV10 was off by 0.27 eV on average (31% of their mean size), and too low in 2. On the same structures the error was 0.26 eV (30%) in HSE06-D3(BJ), 0.28 eV (33%) in rev-vdW-DF2, 0.48 eV (56%) in RPBE. Of 5 differences over 0.3 eV between those cases, r²SCAN+rVV10 had the right sign in 3, and was off by 0.45 eV (55%) on average. One reference was measured in supercritical CO₂, and one is our slope through two measured rates. No barrier of a metal precursor, or on a nitride, was checked. As a rough test of energies, one molecule's ligand exchanges in r²SCAN+rVV10 released this share of a whole cycle's measured heat, which includes the film's condensation: 72% for Al₂O₃. RPBE has no dispersion term, so can put a state that dispersion binds, as it does a large adsorbed molecule, far too high. The methods' agreement is therefore also counted without it."], "members": [{"member": "Al (monomer)", "note": "Its own record lists a doubt.", "r²SCAN+rVV10": -3.28, "HSE06-D3(BJ)": -3.26, "rev-vdW-DF2": -2.96, "RPBE": -2.36, "ωB97M-V": -3.28}, {"member": "Ga", "note": "Its own record lists a doubt.", "r²SCAN+rVV10": -2.24, "HSE06-D3(BJ)": -2.22, "rev-vdW-DF2": -1.95, "RPBE": -1.37, "ωB97M-V": -2.23}, {"member": "In", "note": "Its own record lists a doubt.", "r²SCAN+rVV10": -2.26, "HSE06-D3(BJ)": -2.23, "rev-vdW-DF2": -1.97, "RPBE": -1.35, "ωB97M-V": -2.23}], "agreement": {"margin": 0.03, "all methods but RPBE": {"on_each_member's_sign": {"agree": 3, "disagree": 0}, "on_each_pair's_order": {"agree": 2, "disagree": 0, "too_close_to_tell": 1}}, "all methods": {"on_each_member's_sign": {"agree": 3, "disagree": 0}, "on_each_pair's_order": {"agree": 2, "disagree": 0, "too_close_to_tell": 1}}, "HSE06-D3(BJ) against r²SCAN+rVV10": {"on_each_member's_sign": {"agree": 3, "disagree": 0}, "on_each_pair's_order": {"agree": 2, "disagree": 0, "too_close_to_tell": 1}, "mean_difference": 0.0233, "mean_absolute_difference_as_percent_of_the_mean_size": 0.9, "mean_absolute_difference_in_changes_between_members_as_percent_of_their_mean_size": 1.0}, "rev-vdW-DF2 against r²SCAN+rVV10": {"on_each_member's_sign": {"agree": 3, "disagree": 0}, "on_each_pair's_order": {"agree": 2, "disagree": 0, "too_close_to_tell": 1}, "mean_difference": 0.3, "mean_absolute_difference_as_percent_of_the_mean_size": 11.6, "mean_absolute_difference_in_changes_between_members_as_percent_of_their_mean_size": 2.9}, "ωB97M-V against r²SCAN+rVV10": {"on_each_member's_sign": {"agree": 3, "disagree": 0}, "on_each_pair's_order": {"agree": 2, "disagree": 0, "too_close_to_tell": 1}, "mean_difference": 0.0133, "mean_absolute_difference_as_percent_of_the_mean_size": 0.5, "mean_absolute_difference_in_changes_between_members_as_percent_of_their_mean_size": 2.9}, "RPBE against r²SCAN+rVV10": {"on_each_member's_sign": {"agree": 3, "disagree": 0}, "on_each_pair's_order": {"agree": 2, "disagree": 0, "too_close_to_tell": 1}, "mean_difference": 0.9, "mean_absolute_difference_as_percent_of_the_mean_size": 34.7, "mean_absolute_difference_in_changes_between_members_as_percent_of_their_mean_size": 4.8}}}]}